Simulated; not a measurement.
{"formula": "InTiNbO6", "space_group": "P-31c", "property": "lattice thermal conductivity", "of": {"temperature_K": 300}, "method": {"name": "harmonic phonons by finite displacements in r²SCAN", "program": "Our DFT code for the forces and phonopy 4.13 for the interpolation, with our own scripts for the force constants and sums", "known_error": "In our tests of r²SCAN, 11 of 136 crystals with a measured structure had an imaginary mode, and in 7 crystals whose lowest mode was at 20i to 73i cm⁻¹, VASP's lay within 9 cm⁻¹ of it."}, "notes": ["The remaining notes are on the crystal's structure and ground state.", "In a wide-gap oxide of Ti, V, Nb, Ta, Mo or W, the gap in r²SCAN is typically 0 to 15% below the measured edge of absorption, by our tests."], "caution": "Some of these results are doubtful; see the notes after them.", "values": {"conductivity_W_per_m_K": null}, "structure": {"cell": {"a": 5.138, "c": 9.151}, "sites": [["In", "2b", 0, 0, 0], ["Ti", "2c", "1/3", "2/3", 0.25], ["Nb", "2d", "2/3", "1/3", 0.25], ["O", "12i", 0.0037, 0.3544, 0.1351]], "relaxed_in": "r²SCAN", "starting_structure": "a calculated one from the Alexandria database"}, "ground_state": {"method": "r²SCAN", "program": "our DFT code", "energy_above_hull_meV_per_atom": 43, "magnetic_order": "none"}, "notes_on_the_results": {"notes": ["No conductivity was calculated, since the Boltzmann equation needs every phonon to be real.", "There are imaginary modes at 2 of the 4 wavevectors that were calculated. The lowest calculated mode is 80i cm⁻¹ at Γ. It has 55% of its kinetic energy on Nb and 45% on Ti, and moves the atoms mostly along c. Ti moves furthest. So the crystal would distort at 0 K, unless zero-point motion prevents it. Heat can make such a structure stable, which harmonic phonons can't show."]}, "run_times": {"this_property": ["Our DFT code, r²SCAN single point (18 atoms, 96 k-points): 15 s on 4 vCPUs (AMD EPYC).", "Our DFT code, r²SCAN single point, 47 runs: from 9 s (18 atoms, 96 k-points) to 28 s (36 atoms, 48 k-points) on 16 vCPUs (AMD EPYC), summing to 15 min.", "Our DFT code, r²SCAN DFPT permittivity and Born charges with their ground state (18 atoms, 48 k-points, further k-points of its own for the field's response): 14 s on 16 vCPUs (AMD EPYC).", "phonopy, phonon spectrum and thermal properties from given force constants (18 atoms): 6 s on 4 vCPUs (AMD EPYC).", "phonopy, phonon density of states from given force constants (18 atoms): 3 s on 4 vCPUs (AMD EPYC).", "Together these used 4.2 vCPU-hours."]}}